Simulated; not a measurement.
{"formula": "Ni3Ge0.25Sn0.75", "space_group": "Pm-3m", "property": "random alloy", "of": {"alloy": "Ni3Ge1-xSnx", "x": 0.75}, "method": {"name": "r²SCAN on a special quasirandom cell of 64 atoms, at 0 K and without the entropy of mixing", "program": "The DFT code, and icet 4.0 for the arrangement", "known_error": "We have no test on such alloys, and in our tests on eight alloys of two metals, the mixing energy missed the measured or fitted one by 17 meV per atom on average, and by 48 in Cu–Au."}, "notes": ["Neither end member was found to have moments, and the cell was calculated without spin.", "The cell holds only 4 Ge atoms, so it is a rough stand-in for a random alloy.", "The distances are means over each shared site's 12 nearest atoms.", "The formation energy is relative to ferromagnetic fcc Ni, grey Sn and diamond Ge.", "r²SCAN puts grey tin, the reference for Sn, about 0.1 eV per atom too far below white tin, the metal (against the real difference in Mehl et al., arXiv:2010.07168). So a metal's formation energy can be about 0.1 eV too high for each Sn atom, as our fit to measured intermetallics also finds, with a wide scatter. That changes its energy above the hull only where elemental Sn is a competing phase."], "structure": {"cell": {"a": 3.652}, "sites": [["Ni", "3c", 0, 0.5, 0.5], [{"Ge": 0.25, "Sn": 0.75}, "1a", 0, 0, 0]], "relaxed_in": "r²SCAN", "starting_structure": "one between the relaxed Ni3Ge and Ni3Sn, both begun in the structure of Ni3Ge, which is a calculated one from the Materials Project"}, "values": {"mixing_energy_meV_per_atom": 10.6, "interaction_parameter_eV_per_shared_site": 0.226, "formation_energy_eV_per_atom": -0.147, "density_g_per_cm3": 9.66, "volume_Å3_per_atom": 12.17, "volume_above_vegards_law_percent": 0.2, "mean_nearest_neighbour_distances_Å": {"Ni–Ge": 2.53, "Ni–Sn": 2.6}}, "ground_state": {"method": "r²SCAN", "program": "dft", "energy_above_hull_meV_per_atom": 15}, "notes_on_the_results": {"notes": ["Among measured and predicted phases the hull is of Ni3Sn2 (Pnma), Ni and Ni3Ge (Pm-3m), and lies 4 meV per atom below the end members in this structure, from which the mixing energy is taken.", "The mixing energy takes the end members on the cell's own k-points, and would be 10.6 meV per atom with them on their usual meshes. In our tests on small cells of metals, the k-points left errors of up to 4 meV per atom in the mixing energy.", "The structure is the supercell's average, in Ni3Ge's symmetry, and the atoms lie up to 0.08 Å from its sites. A learned potential took the relaxation's first steps, and DFT finished it.", "Another structure of this formula, one from Alexandria in space group P4/mmm, lies 6 meV per atom below the crystal. That structure has a formation energy of −0.153 eV per atom and 12.2 Å³ per atom, and is listed with 16 atoms in its primitive cell. On its own mesh of k-points, that structure's gap is zero in r²SCAN."]}, "run_times": {"this_property": ["r²SCAN single point, 24 runs: from 3 s (4 atoms, 256 k-points, spin-polarised) to 24 s (8 atoms, 432 k-points, spin-polarised, light settings) on 4 vCPUs, summing to 3.5 min.", "r²SCAN single point (64 atoms, 5×5×5 k-mesh): 4.9 min on 16 vCPUs (AMD EPYC).", "r²SCAN relaxation, 4 runs (4 atoms): from 12 s (686 k-points, spin-polarised, 5 steps) to 27 s (864 k-points, spin-polarised, 5 steps) on 4 vCPUs (AMD EPYC), summing to 66 s.", "r²SCAN relaxation, 2 runs (4 steps): 8 s (4 atoms, 4,394 k-points, spin-polarised) and 4.9 min (64 atoms, 60 k-points) on 16 vCPUs (AMD EPYC).", "r²SCAN single point with band energies, 2 runs (4 atoms, bands at 176 k-points): 5 s (11×11×11 k-mesh) and 7 s (864 k-points) on 4 vCPUs (AMD EPYC).", "The learned potential PET-OMat, first guess at the structure, which DFT may not use (4 atoms): 9 s on 4 vCPUs (AMD EPYC).", "The learned potential PET-MAD, relaxations of the shaken end members, with the choice of their supercell (64 atoms): 46 s on 4 vCPUs (AMD EPYC).", "icet and the learned potential PET-MAD, search for a special quasirandom structure, and its relaxation to start DFT from (64 atoms): 42 s on 4 vCPUs (AMD EPYC).", "Together these used 3.1 vCPU-hours.", "Its runs, timed or not, include those on its pure end members."]}}